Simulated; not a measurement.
{"formula": "SbP5O14", "space_group": "Pnma", "property": "Mössbauer parameters", "of": {"nucleus": "121Sb"}, "method": {"name": "r²SCAN", "program": "dft", "known_error": "In our tests its isomer shifts missed 16 measured ones by 0.5 mm/s on average, and its quadrupole couplings missed 83 measured ones of various elements, three of them Sb's, by 10% in the median."}, "notes": ["The parameters are for atoms at rest. Velocities are for the γ ray of 37.13 keV. The coupling is eQVzz, for the ground level's tabulated quadrupole moment Q of −543 mb (Stone, IAEA, INDC(NDS)-0833, 2021).", "The isomer shift is against InSb, from the density at the nucleus by a straight line that is fitted to the measured shifts of 16 sites. In our tests that line put InSb itself at +0.47 mm/s, and not at zero. How well it ranks similar crystals hasn't been tested.", "Spin–orbit coupling is left out, which can move the gradients at and beside Sb. In our tests it moved some heavy elements' by next to nothing, and Bi's in Bi₂Se₃ by over half.", "The remaining notes are on the crystal's structure and ground state.", "The gap in r²SCAN is typically 20 to 30% too narrow, by our tests.", "With spin–orbit coupling a gap in r²SCAN is usually too narrow, so it needn't be nearer the real one than the gap without."], "caution": "The crystal's structure or ground state is in some doubt; see the notes after the results.", "values": {"sites": {"Sb": {"isomer_shift_mm_per_s": -12.78, "quadrupole_coupling_mm_per_s": -2.24, "Vzz_1e21_V_per_m2": 5.1, "asymmetry": 0.29, "Vzz_axis": "at 89° to its shortest bond (to O)"}}}, "structure": {"cell": {"a": 8.739, "b": 12.884, "c": 9.117}, "sites": [["Sb", "4c", 0.0207, 0.25, 0.083], ["P", "4c", 0.435, 0.25, 0.0056], ["P", "8d", 0.0029, 0.582, 0.2999], ["P", "8d", 0.248, 0.5652, 0.7721], ["O", "4c", 0.2768, 0.25, 0.9492], ["O", "4c", 0.4707, 0.25, 0.165], ["O", "8d", 0.0059, 0.6305, 0.156], ["O", "8d", 0.0296, 0.1536, 0.5641], ["O", "8d", 0.1248, 0.5026, 0.6755], ["O", "8d", 0.1511, 0.1161, 0.1617], ["O", "8d", 0.1559, 0.526, 0.3491], ["O", "8d", 0.1737, 0.6259, 0.8893]], "relaxed_in": "r²SCAN", "starting_structure": "a guess, made by putting other elements into another crystal's structure, and relaxing or resizing it with learned potentials"}, "ground_state": {"method": "r²SCAN", "program": "dft", "energy_above_hull_meV_per_atom": 0, "magnetic_order": "none"}, "notes_on_the_results": {"notes": ["By Löwdin's projections, Sb's valence shell holds 1.90 s and 1.36 p electrons, of which the p orbital along the axis of Vzz holds 0.45 electrons, and the two across it 0.45 each on average. These counts move charge from anions to cations, so they compare only between sites with like neighbours, and to about 0.03 electron. In our tests an imbalance of under 0.2 electron followed the gradient poorly. In a few test crystals an s electron was worth about −19 mm/s of shift, and a p electron +1.", "The remaining notes are on the crystal's structure and ground state.", "The ground state's band edges weren't searched for again with spin–orbit coupling, so its gap with that may be too wide."]}, "run_times": {"this_property": ["r²SCAN single point with electric field gradients (80 atoms, 36 k-points): 20 s on 16 vCPUs (AMD EPYC).", "r²SCAN single point (80 atoms, 36 k-points): 40 s on 16 vCPUs (AMD EPYC).", "Together these used 16 vCPU-minutes."]}}